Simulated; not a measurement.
{"formula": "InAl7N8", "space_group": "Cm", "property": "a dopant's or impurity's charge states, levels and formation energy", "of": {"defect": "Pd on In's site"}, "series": ["Guests on In's site in InAl7N8 (Cm)", "Pd on In's site in different crystals"], "results": {"r²SCAN": {"method": {"name": "r²SCAN supercell at one k-point, searched from several starting structures in PBEsol, corrected for its size, and set against HSE06's band edges, with the energies of the states that are stable or nearly so from a larger supercell of 128 atoms", "program": "VASP 6.6.1 for the supercells and the alignment of the band edges, and our DFT code for the host's permittivities, gap in HSE06 and competing phases, with our own scripts for the search, the relaxations and the size correction", "known_error": "As it's run here, against 33 measured levels of 4d and 5d metals on a site (21 in Si or Ge), this method was 0.18 eV off on average, or 14% of the gap (35% at worst), and mostly too high, where guessing mid-gap is 26% off. Any that it didn't find in the gap (5) count as at its edge. That passed our mark. The tests of the method as it's run here weren't blind: the calculation, and our rules for which values count, were refined after results on those cases had been seen, though nothing was fitted to them. Formation energies were checked only for 8 interstitial 3d metals in Si, and were 0.43 eV (16%) from measured ones on average, and mostly too low.", "formation_energies": "They are VASP's, all raised by 0.04 eV, which is our DFT code's difference from it on single points at a charge of 0, each with its own elements. That is because VASP's PAW files here are lighter."}, "values": {"host_band_gap_in_HSE06_eV": 4.53, "stable_charges": [2, 1, 0, -1, -2, -3], "transition_levels": [{"charges": "+2/+1", "above_valence_band_eV": 0.55, "below_conduction_band_eV": 3.98}, {"charges": "+1/0", "above_valence_band_eV": 1.31, "below_conduction_band_eV": 3.22}, {"charges": "0/-1", "above_valence_band_eV": 2.8, "below_conduction_band_eV": 1.73}, {"charges": "-1/-2", "above_valence_band_eV": 3.62, "below_conduction_band_eV": 0.91}, {"charges": "-2/-3", "above_valence_band_eV": 4.32, "below_conduction_band_eV": 0.21}], "formation_energy_with_fermi_level_at_valence_band_top_eV": {"+3": 3.34, "+2": 3.3, "+1": 3.85, "0": 5.16, "-1": 7.96, "-2": 11.58, "-3": 15.9}, "formation_energy_with_fermi_level_in_mid_gap_eV": 5.16, "growth_for_these_energies": {"chemical_potentials_from_elements_at_0_K_eV": {"Pd": -1.53, "In": 0.0}, "in_equilibrium_with": ["the phases into which the crystal would decompose, in its place", "elemental In", "solid InN from the Materials Project", "solid Pd₃In₇ from the Materials Project"]}, "unpaired_electrons": {"+2": 1, "+1": 2, "0": 3, "-1": 2, "-2": 1, "-3": 0}}, "bader_charges": {"method": "Bader's partition of r²SCAN's density in our DFT code, on VASP's structures and spins, in units of e. They are usually much smaller than formal charges.", "by_the_cell's_charge": {"+2": {"guest": 0.96, "atom_that_it_replaces": 1.54, "nearest_neighbours": [{"element": "N", "count": 4, "mean_charge": -1.81, "in_the_perfect_crystal": -2.27}]}, "+1": {"guest": 0.84, "atom_that_it_replaces": 1.54, "nearest_neighbours": [{"element": "N", "count": 4, "mean_charge": -1.94, "in_the_perfect_crystal": -2.27}]}, "0": {"guest": 0.72, "atom_that_it_replaces": 1.54, "nearest_neighbours": [{"element": "N", "count": 4, "mean_charge": -2.08, "in_the_perfect_crystal": -2.27}]}, "−1": {"guest": 0.51, "atom_that_it_replaces": 1.54, "nearest_neighbours": [{"element": "N", "count": 4, "mean_charge": -2.21, "in_the_perfect_crystal": -2.27}]}, "−2": {"guest": 0.12, "atom_that_it_replaces": 1.54, "nearest_neighbours": [{"element": "N", "count": 4, "mean_charge": -2.29, "in_the_perfect_crystal": -2.27}]}, "−3": {"guest": -0.37, "atom_that_it_replaces": 1.54, "nearest_neighbours": [{"element": "Al", "count": 1, "mean_charge": 2.48, "in_the_perfect_crystal": 2.49}, {"element": "N", "count": 4, "mean_charge": -2.35, "in_the_perfect_crystal": -2.27}]}}}, "second_code": {"method": "Our DFT code repeated the stable states in r²SCAN as single points on VASP's structures and spins, with its own PAW files and its own energies of the elements. It then searched each for a lower electronic state, with the spin free and the atoms held. The structures, the band edges, any change in a larger supercell and any hydrogen-like estimate are taken from the first calculation, so those aren't checked.", "levels_above_valence_band": {"(+2/+1)": {"VASP_eV": 0.55, "dft_eV": 0.56, "difference_as_percent_of_the_gap": 0.2}, "(+1/0)": {"VASP_eV": 1.31, "dft_eV": 1.32, "difference_as_percent_of_the_gap": 0.1}, "(0/−1)": {"VASP_eV": 2.8, "dft_eV": 2.78, "difference_as_percent_of_the_gap": -0.4}, "(−1/−2)": {"VASP_eV": 3.62, "dft_eV": 3.62, "difference_as_percent_of_the_gap": 0.0}, "(−2/−3)": {"VASP_eV": 4.32, "dft_eV": 4.32, "difference_as_percent_of_the_gap": 0.1}}, "formation_energy_from_the_elements_in_mid_gap": {"VASP_eV": 3.59, "dft_eV": 3.63, "difference_as_percent": 1.1}, "search_by_charge": {"+2": "It found no state more than 0.05 eV lower.", "+1": "It found no state more than 0.05 eV lower.", "0": "It found no state more than 0.05 eV lower.", "−1": "It found no state more than 0.05 eV lower.", "−2": "It found no state more than 0.05 eV lower.", "−3": "It found no state more than 0.05 eV lower."}}, "g0w0": {"method": "Our DFT code ran G₀W₀ from r²SCAN, without spin–orbit coupling, on the host's own cell, with a k-mesh of 3×3×3, and on the defect's closed shells, with the supercell's 64 sites and one k-point. A closed shell's quasiparticle gives the level with the atoms held, and our own code corrects that for the cell's size, taking its charge as a point. VASP's energy of the relaxation that follows is added where an electron leaves, and subtracted where one arrives. A level that takes several electrons at once is the mean of its steps. These levels weren't converged in the cell's size or checked against measurements, and a d or f level can depend strongly on the functional from which G₀W₀ starts.", "host's_gap_eV": 5.17, "levels": {"(−2/−3)": {"r²SCAN's_level_as_percent_of_HSE06's_gap": 95, "G₀W₀'s_level_above_its_valence_band_eV": 4.58, "as_percent_of_its_gap": 89, "steps": [{"from_charge": -3, "to_charge": -2, "G₀W₀'s_level_with_the_atoms_held_eV": 3.84, "r²SCAN's_relaxation_energy_eV": 0.7, "change_in_a_larger_supercell_eV": 0.04}]}}}}, "HSE06": {"method": {"name": "HSE06 supercell at one k-point, with the atoms relaxed from where r²SCAN left them after a search in PBEsol, and corrected for its size, with r²SCAN's changes of energy in a larger supercell of 128 atoms", "program": "Our DFT code, after the semilocal runs in VASP 6.6.1, with our own scripts for the search, the relaxations and the size correction", "known_error": "As it's run here, against 33 measured levels of 4d and 5d metals on a site (21 in Si or Ge), this method was 0.12 eV off on average, or 10% of the gap (32% at worst), and mostly too high, where guessing mid-gap is 26% off. Any that it didn't find in the gap (6) count as at its edge. That passed our mark. The tests of the method as it's run here weren't blind: the calculation, and our rules for which values count, were refined after results on those cases had been seen, though nothing was fitted to them."}, "values": {"host_band_gap_eV": 4.54, "stable_charges": [2, 1, 0, -1, -2, -3], "transition_levels": [{"charges": "+2/+1", "above_valence_band_eV": 0.22, "below_conduction_band_eV": 4.32}, {"charges": "+1/0", "above_valence_band_eV": 1.05, "below_conduction_band_eV": 3.49}, {"charges": "0/-1", "above_valence_band_eV": 2.54, "below_conduction_band_eV": 2.0}, {"charges": "-1/-2", "above_valence_band_eV": 3.44, "below_conduction_band_eV": 1.1}, {"charges": "-2/-3", "above_valence_band_eV": 4.33, "below_conduction_band_eV": 0.21}]}}, "DD-RSH-CAM": {"method": {"name": "DD-RSH-CAM supercell at one k-point, with the atoms relaxed from where r²SCAN left them after a search in PBEsol, and corrected for its size, with r²SCAN's changes of energy in a larger supercell of 128 atoms", "program": "Our DFT code, after the semilocal runs in VASP 6.6.1, with our own scripts for the search, the relaxations and the size correction", "known_error": "As it's run here, against 31 measured levels of 4d and 5d metals on a site (21 in Si or Ge), this method was 0.17 eV off on average, or 13% of the gap (32% at worst), and mostly too high, where guessing mid-gap is 25% off. Any that it didn't find in the gap (6) count as at its edge. That passed our mark. It gave no value for 2 more. The tests of the method as it's run here weren't blind: the calculation, and our rules for which values count, were refined after results on those cases had been seen, though nothing was fitted to them."}, "values": {"host_band_gap_eV": 5.22, "stable_charges": [2, 1, 0, -1, -2, -3], "transition_levels": [{"charges": "+2/+1", "above_valence_band_eV": 0.58, "below_conduction_band_eV": 4.64}, {"charges": "+1/0", "above_valence_band_eV": 1.32, "below_conduction_band_eV": 3.89}, {"charges": "0/-1", "above_valence_band_eV": 2.97, "below_conduction_band_eV": 2.24}, {"charges": "-1/-2", "above_valence_band_eV": 4.04, "below_conduction_band_eV": 1.18}, {"charges": "-2/-3", "above_valence_band_eV": 5.05, "below_conduction_band_eV": 0.16}], "capture_of_a_carrier": {"charge_before": -1, "captures": "hole", "zero_phonon_line_eV": 2.97, "relaxation_energy_eV": 0.54, "mean_phonon_energy_meV": 80, "huang_rhys_factor": 6.8, "classical_barrier_to_nonradiative_capture_eV": 2.73, "emission_peak_if_radiative_eV": 2.43, "emission_width_at_300_K_eV": 0.51}}}}, "formation_energy_from_the_elements_in_mid_gap": {"about": "The guest comes from its element at 0 K, and any atom that it replaces returns to its own, so no compound limits their chemical potentials. The Fermi level is in the middle of HSE06's gap, and each method has its own lowest charge there. The elements have r²SCAN's structures and magnetic orders in each method, but for weak moments and moves worth under 0.05 eV, and any change that r²SCAN found in a larger supercell is added in each. Unless it's noted otherwise, the r²SCAN and rev-vdW-DF2 values are VASP's, shifted by our DFT code's difference from it on single points in r²SCAN. The HSE06 value comes from the same code and supercells as its levels, with no dispersion forces. The rev-vdW-DF2 value comes from single points in VASP on r²SCAN's structures and spins, at each charge within 0.5 eV of the lowest in r²SCAN. HSE06's and rev-vdW-DF2's formation energies haven't been checked against measurements. HSE06's value rests on elemental Pd, and a hybrid is poorly suited to a metal with partly filled d bands.", "r²SCAN": {"program": "VASP, shifted towards our DFT code", "charge": 0, "energy_eV": 3.63}, "HSE06": {"program": "our DFT code", "charge": 0, "energy_eV": 3.48, "by_charge_with_fermi_level_at_valence_band_top_eV": {"+2": 2.21, "+1": 2.43, "0": 3.48, "−1": 6.02, "−2": 9.46, "−3": 13.79}}, "rev-vdW-DF2": {"program": "VASP, shifted towards our DFT code", "charge": 0, "energy_eV": 3.45}, "agreement": {"on_the_sign": "they agree", "spread_eV": 0.18, "spread_as_percent_of_the_mean_size": 5}}, "explaining_quantities": {"about": "These are for the first supercell, and the charges that came out stable, except those whose energy is only an estimate. Each functional relaxes from the last one's structure, and stops once it's predicted to gain under 8 meV more (16 in r²SCAN, after its first step), so distances may be a few hundredths of an Å off its own minimum, or still the last one's. One k-point can split bonds that should be equal, by as much as 6% for a soft centre in a narrow gap, and so a splitting of that size doesn't show a real distortion. A guest's move off its site may be false too. Orbitals are Kohn–Sham ones at the supercell's one k-point, which misses the band edges, and count from that functional's own valence-band top with no correction for the cell's charge, so they aren't transition levels. The nearest atoms needn't all be bonded.", "host_band_edges_on_r²SCAN's_structure_with_the_mean_potentials_aligned": {"r²SCAN": {"valence_band_top_eV": 0.0, "conduction_band_bottom_eV": 3.81}, "HSE06": {"valence_band_top_eV": -0.63, "conduction_band_bottom_eV": 3.9}}, "host_static_permittivity_in_r²SCAN_principal_values": [8.3, 8.3, 9.5], "r²SCAN": {"moments_and_shares": "within VASP's atomic spheres", "nearest_atoms_of_the_replaced_atom_Å": {"N": [2.08, 2.08, 2.09, 2.11]}, "by_charge": {"+2": {"nearest_atoms_Å": {"N": [1.98, 1.98, 2.01, 2.02]}, "guest_off_its_site_Å": 0.09, "largest_move_of_a_host_atom_Å": 0.18, "the_cell's_moment_μB": 1, "moment_on_the_guest_μB": 0.38, "highest_filled_orbital": {"eV": 0.15, "percent_on_the_guest": 41}, "lowest_empty_orbital": {"eV": 0.68, "percent_on_the_guest": 44}}, "+1": {"nearest_atoms_Å": {"N": [2.01, 2.04, 2.06, 2.06]}, "guest_off_its_site_Å": 0.05, "largest_move_of_a_host_atom_Å": 0.15, "the_cell's_moment_μB": 2, "moment_on_the_guest_μB": 0.79, "highest_filled_orbital": {"eV": 0.57, "percent_on_the_guest": 42}, "lowest_empty_orbital": {"eV": 0.95, "percent_on_the_guest": 48}}, "0": {"nearest_atoms_Å": {"N": [2.08, 2.09, 2.09, 2.1]}, "guest_off_its_site_Å": 0.02, "largest_move_of_a_host_atom_Å": 0.03, "the_cell's_moment_μB": 3, "moment_on_the_guest_μB": 1.31, "highest_filled_orbital": {"eV": 0.8, "percent_on_the_guest": 44}, "lowest_empty_orbital": {"eV": 1.93, "percent_on_the_guest": 58}}, "-1": {"nearest_atoms_Å": {"N": [2.14, 2.14, 2.14, 2.15]}, "guest_off_its_site_Å": 0.09, "largest_move_of_a_host_atom_Å": 0.14, "the_cell's_moment_μB": 2, "moment_on_the_guest_μB": 1.03, "highest_filled_orbital": {"eV": 1.87, "percent_on_the_guest": 61}, "lowest_empty_orbital": {"eV": 2.48, "percent_on_the_guest": 63}}, "-2": {"nearest_atoms_Å": {"N": [2.1, 2.13, 2.19, 2.42]}, "guest_off_its_site_Å": 0.38, "largest_move_of_a_host_atom_Å": 0.21, "the_cell's_moment_μB": 1, "moment_on_the_guest_μB": 0.57, "highest_filled_orbital": {"eV": 2.13, "percent_on_the_guest": 60}, "lowest_empty_orbital": {"eV": 2.79, "percent_on_the_guest": 69}}, "-3": {"nearest_atoms_Å": {"N": [2.14, 2.16, 2.41, 2.42], "Al": [2.56]}, "guest_off_its_site_Å": 0.48, "largest_move_of_a_host_atom_Å": 0.35, "the_cell's_moment_μB": 0, "highest_filled_orbital": {"eV": 2.4, "percent_on_the_guest": 64}, "lowest_empty_orbital": {"eV": 4.99, "percent_on_the_guest": 3}}}}, "HSE06": {"moments_and_shares": "Hirshfeld's and Voronoi's, in our DFT code", "nearest_atoms_of_the_replaced_atom_Å": {"N": [2.08, 2.08, 2.08, 2.11]}, "by_charge": {"+2": {"nearest_atoms_Å": {"N": [1.94, 1.94, 1.98, 2.0]}, "guest_off_its_site_Å": 0.09, "largest_move_of_a_host_atom_Å": 0.21, "the_cell's_moment_μB": 1, "moment_on_the_guest_μB": 0.36, "highest_filled_orbital": {"eV": -0.01, "percent_on_the_guest": 24}, "lowest_empty_orbital": {"eV": 1.57, "percent_on_the_guest": 34}}, "+1": {"nearest_atoms_Å": {"N": [1.98, 2.02, 2.04, 2.04]}, "guest_off_its_site_Å": 0.04, "largest_move_of_a_host_atom_Å": 0.17, "the_cell's_moment_μB": 2, "moment_on_the_guest_μB": 0.81, "highest_filled_orbital": {"eV": 0.48, "percent_on_the_guest": 27}, "lowest_empty_orbital": {"eV": 1.94, "percent_on_the_guest": 38}}, "0": {"nearest_atoms_Å": {"N": [2.06, 2.07, 2.07, 2.09]}, "guest_off_its_site_Å": 0.02, "largest_move_of_a_host_atom_Å": 0.02, "the_cell's_moment_μB": 3, "moment_on_the_guest_μB": 1.4, "highest_filled_orbital": {"eV": 0.72, "percent_on_the_guest": 29}, "lowest_empty_orbital": {"eV": 2.93, "percent_on_the_guest": 44}}, "-1": {"nearest_atoms_Å": {"N": [2.11, 2.11, 2.13, 2.14]}, "guest_off_its_site_Å": 0.07, "largest_move_of_a_host_atom_Å": 0.13, "the_cell's_moment_μB": 2, "moment_on_the_guest_μB": 1.12, "highest_filled_orbital": {"eV": 1.76, "percent_on_the_guest": 41}, "lowest_empty_orbital": {"eV": 3.54, "percent_on_the_guest": 50}}, "-2": {"nearest_atoms_Å": {"N": [2.11, 2.13, 2.16, 2.39]}, "guest_off_its_site_Å": 0.33, "largest_move_of_a_host_atom_Å": 0.18, "the_cell's_moment_μB": 1, "moment_on_the_guest_μB": 0.64, "highest_filled_orbital": {"eV": 2.16, "percent_on_the_guest": 43}, "lowest_empty_orbital": {"eV": 4.03, "percent_on_the_guest": 55}}, "-3": {"nearest_atoms_Å": {"N": [2.12, 2.16, 2.41, 2.42], "Al": [2.56]}, "guest_off_its_site_Å": 0.48, "largest_move_of_a_host_atom_Å": 0.34, "the_cell's_moment_μB": 0, "highest_filled_orbital": {"eV": 2.6, "percent_on_the_guest": 46}, "lowest_empty_orbital": {"eV": 5.76, "percent_on_the_guest": 1}}}}, "DD-RSH-CAM": {"moments_and_shares": "Hirshfeld's and Voronoi's, in our DFT code", "nearest_atoms_of_the_replaced_atom_Å": {"N": [2.08, 2.08, 2.08, 2.11]}, "by_charge": {"+2": {"nearest_atoms_Å": {"N": [1.93, 1.93, 1.96, 2.04]}, "guest_off_its_site_Å": 0.07, "largest_move_of_a_host_atom_Å": 0.22, "the_cell's_moment_μB": 1, "moment_on_the_guest_μB": 0.33, "highest_filled_orbital": {"eV": -0.18, "percent_on_the_guest": 15}, "lowest_empty_orbital": {"eV": 2.53, "percent_on_the_guest": 34}}, "+1": {"nearest_atoms_Å": {"N": [1.96, 2.02, 2.03, 2.05]}, "guest_off_its_site_Å": 0.04, "largest_move_of_a_host_atom_Å": 0.18, "the_cell's_moment_μB": 2, "moment_on_the_guest_μB": 0.84, "highest_filled_orbital": {"eV": 0.28, "percent_on_the_guest": 22}, "lowest_empty_orbital": {"eV": 2.81, "percent_on_the_guest": 36}}, "0": {"nearest_atoms_Å": {"N": [2.06, 2.06, 2.06, 2.09]}, "guest_off_its_site_Å": 0.0, "largest_move_of_a_host_atom_Å": 0.02, "the_cell's_moment_μB": 3, "moment_on_the_guest_μB": 1.47, "highest_filled_orbital": {"eV": 0.46, "percent_on_the_guest": 22}, "lowest_empty_orbital": {"eV": 3.95, "percent_on_the_guest": 44}}, "-1": {"nearest_atoms_Å": {"N": [2.11, 2.11, 2.14, 2.16]}, "guest_off_its_site_Å": 0.05, "largest_move_of_a_host_atom_Å": 0.13, "the_cell's_moment_μB": 2, "moment_on_the_guest_μB": 1.23, "highest_filled_orbital": {"eV": 1.56, "percent_on_the_guest": 35}, "lowest_empty_orbital": {"eV": 4.66, "percent_on_the_guest": 52}}, "-2": {"nearest_atoms_Å": {"N": [2.13, 2.15, 2.16, 2.4]}, "guest_off_its_site_Å": 0.31, "largest_move_of_a_host_atom_Å": 0.19, "the_cell's_moment_μB": 1, "moment_on_the_guest_μB": 0.73, "highest_filled_orbital": {"eV": 2.14, "percent_on_the_guest": 40}, "lowest_empty_orbital": {"eV": 5.42, "percent_on_the_guest": 57}}, "-3": {"nearest_atoms_Å": {"N": [2.12, 2.15, 2.45, 2.45], "Al": [2.54]}, "guest_off_its_site_Å": 0.51, "largest_move_of_a_host_atom_Å": 0.34, "the_cell's_moment_μB": 0, "highest_filled_orbital": {"eV": 2.63, "percent_on_the_guest": 45}, "lowest_empty_orbital": {"eV": 6.54, "percent_on_the_guest": 1}}}}}, "structure": {"host": {"relaxed_in": "r²SCAN", "relaxed_by": "our DFT code", "cell": {"a": 10.17, "b": 6.315, "c": 7.464, "beta": 132.77}, "sites": [["In", "2a", 0, 0, 0], ["Al", "2a", 0.0872, 0, 0.6678], ["Al", "2a", 0.5008, 0, 0.0076], ["Al", "2a", 0.5767, 0, 0.6676], ["Al", "4b", 0.2497, 0.2528, 0.5039], ["Al", "4b", 0.3373, 0.2498, 0.1753], ["N", "2a", 0.2086, 0, 0.0022], ["N", "2a", 0.277, 0, 0.6695], ["N", "2a", 0.6919, 0, 0.0059], ["N", "2a", 0.7506, 0, 0.6437], ["N", "4b", 0.0273, 0.2674, 0.1858], ["N", "4b", 0.439, 0.2528, 0.5054]], "starting_structure": "an ordered model of a disordered alloy, made by putting other elements into a structure from the Materials Project or the Crystallography Open Database and relaxing it with the learned potential PET-OMat"}, "defect_in_r²SCAN": {"supercell_vectors_Å": [[-5.07, 6.315, 5.478], [5.07, 6.315, -5.478], [-5.1, 6.315, -5.481]], "the_16_nearest_atoms_from_the_guest_by_charge_Å": {"+2": [["N", -0.54, 1.61, 1.03], ["N", -0.54, -1.61, 1.03], ["N", -0.61, 0.0, -1.92], ["N", 2.02, 0.0, 0.04], ["N", -3.09, 0.0, 0.04], ["Al", -2.5, -1.56, 0.98], ["Al", -2.5, 1.56, 0.98], ["Al", -2.57, 0.0, -1.8], ["Al", 0.09, -1.61, -2.7], ["Al", 0.09, 1.61, -2.7], ["Al", 0.09, -3.17, 0.02], ["Al", 0.09, 3.17, 0.02], ["Al", 2.61, 0.0, -1.84], ["Al", 2.57, -1.61, 1.01], ["Al", 2.57, 1.62, 1.01], ["Al", 0.1, 1.56, 2.83]], "+1": [["N", 2.01, 0.0, 0.03], ["N", -0.58, -1.68, 1.01], ["N", -0.66, 0.01, -1.95], ["N", -0.59, 1.7, 1.01], ["Al", -2.51, -1.56, 0.95], ["Al", -2.51, 1.58, 0.95], ["N", -3.12, 0.01, 0.03], ["Al", 0.03, -1.58, -2.71], ["Al", 0.03, 1.6, -2.71], ["Al", 2.53, -1.6, 0.98], ["Al", 2.53, 1.61, 0.98], ["Al", 0.04, -3.16, 0.01], ["Al", -2.59, 0.01, -1.82], ["Al", 2.57, 0.01, -1.85], ["Al", 0.04, 3.18, 0.01], ["Al", 0.05, -1.57, 2.78]], "0": [["N", -0.76, 0.0, -1.94], ["N", -0.69, 1.68, 1.03], ["N", -0.69, -1.68, 1.03], ["N", 2.1, 0.0, 0.03], ["Al", -0.04, -1.57, -2.68], ["Al", -0.04, 1.57, -2.68], ["Al", 2.5, 1.58, 0.97], ["Al", 2.5, -1.58, 0.97], ["Al", 2.53, 0.0, -1.81], ["Al", -0.04, -3.14, 0.04], ["Al", -0.04, 3.14, 0.04], ["Al", -2.57, -1.56, 0.96], ["Al", -2.57, 1.56, 0.96], ["Al", -0.03, 1.57, 2.77], ["Al", -0.03, -1.57, 2.77], ["Al", -2.65, 0.0, -1.79]], "-1": [["N", -0.65, 1.68, 1.14], ["N", -0.65, -1.68, 1.14], ["N", -0.78, 0.0, -1.99], ["N", 2.15, 0.0, 0.11], ["Al", -0.03, -1.55, -2.62], ["Al", -0.03, 1.55, -2.62], ["Al", 2.54, 0.0, -1.72], ["Al", -0.02, -3.11, 0.13], ["Al", -0.02, 3.11, 0.13], ["Al", -2.51, -1.55, 1.04], ["Al", -2.51, 1.55, 1.04], ["Al", -2.61, 0.0, -1.74], ["Al", 2.51, -1.56, 1.05], ["Al", 2.51, 1.56, 1.05], ["N", -3.19, 0.0, 0.11], ["Al", 0.0, 1.57, 2.85]], "-2": [["N", -1.09, 0.17, -1.79], ["N", 2.09, 0.14, 0.36], ["N", -0.86, -1.52, 1.32], ["N", -0.87, 1.83, 1.32], ["Al", -0.22, -1.37, -2.33], ["Al", 2.33, 0.12, -1.49], ["Al", -0.25, 1.69, -2.39], ["Al", -0.21, -2.92, 0.32], ["Al", 2.33, -1.43, 1.26], ["Al", 2.32, 1.71, 1.26], ["Al", -2.87, 0.15, -1.52], ["Al", -0.23, 3.23, 0.34], ["Al", -2.71, -1.39, 1.23], ["N", 1.71, -1.44, -2.45], ["Al", -0.21, -1.42, 3.02], ["Al", -2.69, 1.69, 1.23]], "-3": [["N", -1.26, 0.0, -1.73], ["N", 2.12, 0.0, 0.4], ["N", -1.05, 1.68, 1.39], ["N", -1.05, -1.68, 1.38], ["Al", 2.11, 0.0, -1.45], ["Al", -0.36, 1.5, -2.26], ["Al", -0.36, -1.51, -2.26], ["Al", 2.17, 1.57, 1.3], ["Al", 2.17, -1.58, 1.3], ["Al", -0.37, 3.03, 0.38], ["Al", -0.37, -3.04, 0.38], ["N", 1.57, 1.6, -2.43], ["N", 1.57, -1.6, -2.43], ["Al", -3.04, 0.0, -1.45], ["Al", -0.37, 1.56, 3.05], ["Al", -0.37, -1.57, 3.05]]}}}, "notes": {"on all the methods": ["Charges from +3 to −3 were calculated, in a supercell of 64 atoms whose images lie 9.8 Å apart. There, at one mean-value k-point, away from Γ, VASP relaxed 82 defect structures with PBEsol, and then, with r²SCAN, the best at each charge that the defect held. A relaxation stops, often at its first step in the second functional, once it is predicted to gain under 4 meV more in the first or 8 meV in the second (16 after its first step), and that gain is counted. One that runs out of steps may have up to 50 meV left. The size correction (after Kumagai and Oba) uses a static permittivity of 8.3 to 9.5 by axis. Of the structures in PBEsol, 36 began from random distortions, at charges of +3, +2, +1, 0, −1, −2 and −3. Where PBEsol left other forms near the best there, the lowest few were relaxed in r²SCAN too. Last, six in PBEsol began from the best structure of a nearby charge. That stage found no clearly lower state that is counted. Since the first supercell's size can decide between close structures, three more of them, at charges of −1, −2 and −3, were relaxed in r²SCAN in a larger one too. No clearly lower state came of that.", "Only the nearest neighbours are listed, so longer bonds may be left out.", "Every value leaves out spin–orbit coupling, which in r²SCAN hardly changes the host's gap.", "The host was relaxed with its symmetry kept. On a coarser k-mesh that both codes took, VASP's gap with the supercell's PAW files differs from our DFT code's in HSE06 by −0.011 eV (−0.2%), and in DD-RSH-CAM by −0.041 eV (−0.8%). The conduction-band bottom is set by our DFT code's gap, so depths below it from VASP's cells would change by as much against VASP's own.", "DD-RSH-CAM's share of exact exchange comes from the electronic permittivity in r²SCAN, and wasn't made self-consistent. Fitted to the screening in the random-phase approximation on r²SCAN's bands, its inverse range is 1.43 Å⁻¹.", "The search can still miss a lower structure. In 91 settled defects of a random sample, twelve further random starting structures at each charge that they held lowered the least energy at some Fermi level by over 0.1 eV in 11, in r²SCAN's first supercell. The median of those falls was 0.4 eV (17% of the gap), and the largest 1.9 eV. Counting unstable charges too, 27 of 424 states fell by over 0.1 eV. This record's values include no such further random structures.", "To scale any error here, 0.1 eV is 2.2% of this crystal's gap in HSE06. The tests and other runs of ours that the methods' notes cite mostly used earlier builds of the programs."], "on r²SCAN": ["Aligned by the mean electrostatic potential, HSE06's valence-band top lies 0.63 eV below r²SCAN's, and its conduction-band bottom 0.09 eV above r²SCAN's, whose gap is 3.81 eV with the supercell's settings. Unless it is said below, a deep level stays put while those edges move, so its depth changes by that edge's shift.", "With r²SCAN, VASP also relaxed the states that are stable or nearly so in a larger supercell, of 128 atoms whose images lie 12.0 Å apart, and corrected them likewise. That changed their energies by +0.04 eV at +3, +0.12 eV at +2, +0.03 eV at +1, +0.04 eV at 0, +0.07 eV at −1, +0.03 eV at −2 and +0.07 eV at −3. The results include those changes, while the structures and the relaxation that follows a capture are the first cell's. Any other charge takes the change of the nearest one that was repeated. Counting from the valence-band top, the first cell alone gave (+2/+1) at 0.64 eV; (+1/0) at 1.30 eV; (0/−1) at 2.77 eV; (−1/−2) at 3.66 eV; (−2/−3) at 4.28 eV.", "By these energies the crystal can't form from N₂ at 1000 K and 1 bar (−1.03 eV for N), so, of the growths that its competing phases allow, the one that needs the least of that gas is taken, whether or not it is the best. These energies put the crystal 45 meV per atom above its competing phases of other formulas, so it is taken as level with them, which narrows the chemical potentials' range or fixes them.", "At a charge of −1 the defect can capture a hole from the valence-band top, which frees 2.80 eV. Of that relaxation, 0.22 eV is the correction for the cell's size, mostly for the ions' polarisation beyond it. The motion and its forces are only those within the cell. By the forces that set off that motion, the phonons' mean energy is 78 meV, and so the Huang–Rhys factor is 6.9. That makes the band 0.48 eV wide at half its height in the cold, and 0.51 eV at 300 K. The two states' parabolas cross 2.4 eV up, which is the classical barrier to capture without light. Any error in HSE06's gap passes into these energies. Stiff modes rule the phonons' mean energy, so the Huang–Rhys factor is a lower bound. This isn't the light of a transition within Pd's own d or f shells, which wasn't calculated. In our tests of an earlier version of this method in GaN, emission peaks were 0.15 to 0.9 eV too low, or 4 to 26% of its gap.", "Where Pd has a partly filled d or f shell, its levels are less sure, since r²SCAN misplaces such a shell. That near the conduction-band bottom, and at so high a charge, (−2/−3) may not lie in the gap at all, given the error of the correction for the cell's size.", "At a charge of +3, where it isn't stable, the last carriers may be the band's own, which only so small a cell holds near the defect. The size correction reaches 2.5 eV in the first supercell, so the energy at a charge of +3 and −3 is less sure. The level (+2/+1) lies inside r²SCAN's own valence band, and would leave the gap if it moved with that edge to HSE06's. Its structure at a charge of +2 isn't described here, and may differ by bonds that are broken or made. HSE06 often makes so wide a gap too narrow, by a few tenths of an eV or, in the widest, by over 2 eV, so levels may lie further from one edge or both than is given, and one just inside the true gap may be missed. The edges' error also passes into the formation energies of charged states, and of those with a shallow or localised carrier.", "The chemical potentials rest on energies at 0 K in r²SCAN, by our DFT code, of the elements, the host and any competing phases, each relaxed within its symmetry and searched for lower magnetic states in small cells. Those phases were picked from lists of known and predicted crystals by earlier calculations and learned potentials' estimates, so one may have been missed. Unmeasured cells that seem to be only the host with a little of the guest weren't counted."], "on HSE06": ["Our DFT code then relaxed the perfect cell and seven of the defect's structures in HSE06, on the same lattice. The perfect cell's atoms moved by up to 0.01 Å, which gained 0.01 eV, and the defect's structures were given the same moves beforehand. The valence-band top and the gap of 4.54 eV are HSE06's by our DFT code for the crystal's own cell, whose atoms were relaxed likewise, but on a k-mesh and with its symmetry kept. That widened the gap by 0.01 eV.", "At each structure's end our DFT code searched for a lower electronic state, with the net spin free. The atoms were held in that search, so it can miss a state that is lower only once they have moved. For the states that count it found none more than 0.03 eV lower.", "With r²SCAN, VASP also relaxed the states that are stable or nearly so in a larger supercell, of 128 atoms whose images lie 12.0 Å apart, and corrected them likewise. That changed their energies by +0.04 eV at +3, +0.12 eV at +2, +0.03 eV at +1, +0.04 eV at 0, +0.07 eV at −1, +0.03 eV at −2 and +0.07 eV at −3. HSE06 wasn't run in that cell, and its energies at those charges are given the same changes. Any other charge takes the change of the nearest one that was repeated.", "Counting from the valence-band top, the study from r²SCAN's energies, in HSE06's gap of 4.53 eV on r²SCAN's structure, has (+2/+1) at 0.55 eV; (+1/0) at 1.31 eV; (0/−1) at 2.80 eV; (−1/−2) at 3.62 eV; (−2/−3) at 4.32 eV.", "At a charge of 0, with three unpaired electrons and 47% of the atoms' spin on one Pd, it has 4 N at 2.06 to 2.09 Å, where In had 4 N at 2.07 to 2.10 Å. At a charge of +1, with two unpaired electrons and 40% of the atoms' spin on one Pd, it has 4 N at 1.98 to 2.04 Å, where In had 4 N at 2.07 to 2.10 Å. At a charge of −3, it has 4 N at 2.12 to 2.42 Å and 1 Al at 2.56 Å, where In had 4 N at 2.07 to 2.10 Å, and lies 0.5 Å off the site.", "The defect's own relaxation in HSE06 gained 0.05 eV at +3, 0.03 eV at +2, 0.02 eV at +1, 0.01 eV at 0, 0.01 eV at −1, 0.02 eV at −2 and 0.01 eV at −3.", "Of that relaxation, 0.23 eV is the correction for the cell's size, mostly for the ions' polarisation beyond it. The motion and its forces are only those within the cell. By the forces that set off that motion, the phonons' mean energy is 77 meV, and so the Huang–Rhys factor is 6.5. That makes the band 0.46 eV wide at half its height in the cold, and 0.48 eV at 300 K. The two states' parabolas cross 2.1 eV up, which is the classical barrier to capture without light. Any error in HSE06's gap passes into these energies. Stiff modes rule the phonons' mean energy, so the Huang–Rhys factor is a lower bound. This isn't the light of a transition within Pd's own d or f shells, which wasn't calculated. This hybrid's light, as it's calculated here, wasn't checked against measurement.", "Where Pd has a partly filled d or f shell, its levels are less sure, since its starting structures and spins come from semilocal functionals, and a hybrid too can misplace such a shell. That near the valence-band top, and at so high a charge, (+2/+1) may not lie in the gap at all, given the error of the correction for the cell's size. That near the conduction-band bottom, and at so high a charge, (−2/−3) may not lie in the gap at all, given the error of the correction for the cell's size.", "HSE06 often makes so wide a gap too narrow, by a few tenths of an eV or, in the widest, by over 2 eV, so levels may lie further from one edge or both than is given, and one just inside the true gap may be missed.", "The search can miss holes that are trapped on separate anions, and the hybrid was given a further start for them only where its notes say so, on one choice of atoms. So a state with several holes may lie lower than any here, by some tenths of an eV or more, which would move or add levels on the valence band's side."], "on DD-RSH-CAM": ["Our DFT code then relaxed the perfect cell and seven of the defect's structures in DD-RSH-CAM, on the same lattice. The perfect cell's atoms moved by up to 0.01 Å, which gained 0.01 eV, and the defect's structures were given the same moves beforehand. The valence-band top and the gap of 5.22 eV are DD-RSH-CAM's by our DFT code for the crystal's own cell, whose atoms were relaxed likewise, but on a k-mesh and with its symmetry kept. That widened the gap by 0.01 eV. DD-RSH-CAM's share of exact exchange falls from 100% at short range to 22% at long range, which is the inverse of the crystal's electronic permittivity, and is half way between at 0.3 Å.", "At each structure's end our DFT code searched for a lower electronic state, with the net spin free. The atoms were held in that search, so it can miss a state that is lower only once they have moved. For the states that count it found none more than 0.03 eV lower.", "With r²SCAN, VASP also relaxed the states that are stable or nearly so in a larger supercell, of 128 atoms whose images lie 12.0 Å apart, and corrected them likewise. That changed their energies by +0.04 eV at +3, +0.12 eV at +2, +0.03 eV at +1, +0.04 eV at 0, +0.07 eV at −1, +0.03 eV at −2 and +0.07 eV at −3. DD-RSH-CAM wasn't run in that cell, and its energies at those charges are given the same changes. Any other charge takes the change of the nearest one that was repeated.", "As the Fermi level rises through the gap, the defect's charge goes from +2 to +1, then 0, then −1, then −2, then −3. (+2/+1) lies 0.58 eV above the valence-band top and 4.64 eV below the conduction-band bottom. (+1/0) lies 1.32 eV above the valence-band top and 3.89 eV below the conduction-band bottom. (0/−1) lies 2.97 eV above the valence-band top and 2.24 eV below the conduction-band bottom. (−1/−2) lies 4.04 eV above the valence-band top and 1.18 eV below the conduction-band bottom. (−2/−3) lies 5.05 eV above the valence-band top and 0.16 eV below the conduction-band bottom.", "Counting from the valence-band top, the study from r²SCAN's energies, in HSE06's gap of 4.5 eV, has (+2/+1) at 0.55 eV; (+1/0) at 1.31 eV; (0/−1) at 2.80 eV; (−1/−2) at 3.62 eV; (−2/−3) at 4.32 eV. That puts (+2/+1) 3.98 eV, (+1/0) 3.22 eV, (0/−1) 1.73 eV, (−1/−2) 0.91 eV and (−2/−3) 0.21 eV below HSE06's conduction-band bottom.", "The defect's own relaxation in DD-RSH-CAM gained 0.07 eV at +3, 0.05 eV at +2, 0.02 eV at +1, 0.01 eV at 0, 0.02 eV at −1, 0.05 eV at −2 and 0.02 eV at −3.", "At a charge of −1 the defect can capture a hole from the valence-band top, which frees 2.97 eV. The atoms then move, by 1.0 amu^½ Å in mass-weighted distance, and give 0.54 eV to phonons, so the emission peaks at 2.43 eV. Of that relaxation, 0.23 eV is the correction for the cell's size, mostly for the ions' polarisation beyond it. The motion and its forces are only those within the cell. By the forces that set off that motion, the phonons' mean energy is 80 meV, and so the Huang–Rhys factor is 6.8. That makes the band 0.49 eV wide at half its height in the cold, and 0.51 eV at 300 K. The two states' parabolas cross 2.7 eV up, which is the classical barrier to capture without light. Any error in DD-RSH-CAM's gap passes into these energies. Stiff modes rule the phonons' mean energy, so the Huang–Rhys factor is a lower bound. This isn't the light of a transition within Pd's own d or f shells, which wasn't calculated. This hybrid's light, as it's calculated here, wasn't checked against measurement.", "Where Pd has a partly filled d or f shell, its levels are less sure, since its starting structures and spins come from semilocal functionals, and a hybrid too can misplace such a shell. That near the conduction-band bottom, and at so high a charge, (−2/−3) may not lie in the gap at all, given the error of the correction for the cell's size.", "The search can miss holes that are trapped on separate anions, and the hybrid was given a further start for them only where its notes say so, on one choice of atoms. So a state with several holes may lie lower than any here, by some tenths of an eV or more, which would move or add levels on the valence band's side."]}, "run_times": ["HSE06 single point, with a search for lower states, in our DFT code, 2 runs (64 atoms): 89 to 134 s each on 8 vCPUs (AMD EPYC).", "HSE06 relaxation, with a search for lower states, in our DFT code, 8 runs (64 atoms): 68 to 1,508 s each on 8 vCPUs (AMD EPYC, Intel Xeon).", "HSE06 band edges of the host in our DFT code (16 atoms): 20 s on 16 vCPUs (AMD EPYC).", "HSE06 relaxation of the host's own cell in our DFT code (16 atoms): 82 s on 8 vCPUs (Intel Xeon).", "HSE06 band edges of the host in our DFT code (16 atoms): 69 s on 8 vCPUs (Intel Xeon).", "DD-RSH-CAM single point, with a search for lower states, in our DFT code, 2 runs (64 atoms): 195 to 201 s each on 8 vCPUs (AMD EPYC).", "DD-RSH-CAM relaxation, with a search for lower states, in our DFT code, 8 runs (64 atoms): 85 to 1,271 s each on 8 vCPUs (AMD EPYC, Intel Xeon).", "DD-RSH-CAM band edges of the host in our DFT code (16 atoms): 29 s on 16 vCPUs (AMD EPYC).", "DD-RSH-CAM relaxation of the host's own cell in our DFT code (16 atoms): 123 s on 8 vCPUs (Intel Xeon).", "DD-RSH-CAM band edges of the host in our DFT code (16 atoms): 55 s on 8 vCPUs (Intel Xeon).", "HSE06 single point of a reference in our DFT code, 2 runs (1 atoms): 24 to 34 s each on 8 vCPUs (AMD EPYC, Intel Xeon).", "r²SCAN single point, with a search for lower states, in our DFT code, 7 runs (64 atoms): 17 to 88 s each on 8 vCPUs (AMD EPYC).", "r²SCAN single point of a reference in our DFT code, 2 runs (1 atoms): 3 to 5 s each on 8 vCPUs (AMD EPYC).", "G₀W₀ of the host in our DFT code (16 atoms): 14 s on 16 vCPUs (AMD EPYC).", "G₀W₀ of a doped supercell in our DFT code (64 atoms): 23 s on 16 vCPUs (Intel Xeon)."]}